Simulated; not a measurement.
{"formula": "CaNi4Ir", "space_group": "Cmmm", "property": "Mössbauer parameters", "of": {"nucleus": "193Ir"}, "method": {"name": "r²SCAN", "program": "dft", "known_error": "These runs use the DFT code's usual PAW data, as the ground state did."}, "notes": ["The hyperfine field rests on the calculated magnetic order, leaves out its orbital and dipolar parts, which can be as large, and isn't given as a value. It has hardly been tested at this nucleus, and may be several times off.", "Spin–orbit coupling is left out, which can move the gradients at and beside Ir. In our tests it moved some heavy elements' by next to nothing, and Bi's in Bi₂Se₃ by over half.", "The gradients are those of the magnetic state, whose order, uneven filling of the orbitals or slight distortion can give a site a gradient or an asymmetry that the structure's symmetry forbids.", "The remaining notes are on the crystal's structure and ground state.", "r²SCAN can give a metal moments that are too large, or that the real one lacks, and can choose the wrong order."], "values": {"sites": {"Ir": {"isomer_shift_mm_per_s": 1.65, "quadrupole_splitting_mm_per_s": -2.94, "Vzz_1e21_V_per_m2": -18.1, "asymmetry": 0.58, "Vzz_axis": "along b", "contact_hyperfine_field_T": null}}}, "structure": {"cell": {"a": 4.909, "b": 8.745, "c": 3.953}, "sites": [["Ca", "2a", 0, 0, 0], ["Ni", "4f", 0.25, 0.25, 0.5], ["Ni", "4i", 0, 0.3291, 0], ["Ir", "2c", 0.5, 0, 0.5]], "relaxed_in": "r²SCAN", "starting_structure": "a calculated one, made by putting other elements into a structure from the Materials Project or the Crystallography Open Database and relaxing it with the learned potential PET-OMat"}, "ground_state": {"method": "r²SCAN", "program": "dft", "energy_above_hull_meV_per_atom": 76, "magnetic_order": "ferromagnetic"}, "notes_on_the_results": {"notes": ["The parameters are for atoms at rest. Velocities are for the γ ray of 73 keV. The splitting has the sign of eQVzz, for the ground level's tabulated quadrupole moment Q of +751 mb (Stone, IAEA, INDC(NDS)-0833, 2021).", "At Ir the calculation gives a contact hyperfine field of −28.4 T, counted as positive along the crystal's net spin moment.", "By Löwdin's projections in the DFT code, Ir's d orbitals hold 8.14 electrons, and dxy + dx²−y² − (dxz + dyz)/2 − dz² is +0.19, with z along the axis of Vzz. These counts move charge from anions to cations, so they compare only between sites with like neighbours, and to about 0.03 electron. A positive imbalance makes Vzz more positive, but uneven p orbitals, which aren't counted, often outweigh it.", "The isomer shift is against Ir metal, from the density at the nucleus by a straight line that is fitted to the measured shifts of 7 sites. So few sites make the known error itself unsure, and five of them are complex ions, which we calculated in salts of our own choice."]}, "run_times": {"this_property": ["r²SCAN single point with electric field gradients (6 atoms, 4,752 k-points, spin-polarised): 2.4 min on 16 vCPUs (Intel Xeon).", "r²SCAN single point with electric field gradients on a coarser k-mesh as a check (6 atoms, 2,160 k-points, spin-polarised): 5.8 min on 4 vCPUs (Intel Xeon).", "r²SCAN single point (6 atoms, 1,100 k-points, spin-polarised): 1.7 min on 4 vCPUs (AMD EPYC).", "Together these used 68 vCPU-minutes."]}}